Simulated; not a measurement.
{"material": "Ti(0001) on BN(0001) (layered boron nitride structure)", "family": "metal films on ceramics with which they would react", "design": {"metal": "Ti(0001)", "substrate": "hBN(0001)"}, "interface": "Ti(0001) on BN(0001) (layered boron nitride structure)", "metal_structure": "hcp", "model": "A clean film on a clean face, at 0 K. It is strained to a common cell with at least six of its atoms to a layer, and never to a smaller one or a multiple of that, even where the two lattices match, so it usually meets the face at many different sites. The work of adhesion is the work to part them, or twice the metal's surface energy if that is less. The contact angle follows from it by the Young–Dupré equation.", "method": "r²SCAN+rVV10 with PAW at 450 eV, in the DFT code. The learned potential PET-MAD searched for the face's reconstruction and the film's placing, and DFT relaxed the lowest that it found, with the ceramic's lower half held and the film's outer layers rigid. There is no dipole correction. Each material's crystal and surface energy, and an insulator's band edges, were calculated once beforehand, and aren't among this design's timed runs.", "check_against_measurements": {"summary": "This method failed its check. On 45 pairs that would react, changes in the work of adhesion were 1.3 J/m² from those of liquid drops, mostly read at second hand, where 0.45 was allowed and predicting none gives 0.94. Under half of the large changes had the right sign. The drops' works were divided by 0.78, for temperature. A real drop lies on the products of its reaction, while this film lies on the unreacted crystal. The angle was not scored, and the height and any barrier are unchecked.", "properties": {}}, "caution": "Some of these results are doubtful; see the notes after them.", "work_of_adhesion_J_per_m2": 0.91, "work_to_part_J_per_m2": 0.91, "work_to_part_before_sides_relax_J_per_m2": 1.86, "work_to_part_by_PET_MAD_J_per_m2": 0.11, "given_back_as_sides_relax_J_per_m2": {"film": 0.14, "ceramic": 0.82}, "contact_angle_degrees": 128, "metal_surface_energy_J_per_m2": 2.4, "ceramic_surface_energy_mean_of_both_faces_J_per_m2": 0.2, "first_layer_above_highest_ceramic_atom_angstrom": 1.89, "first_layer_to_nearest_ceramic_atom": {"Ti–B": {"least_angstrom": 2.31, "mean_angstrom": 2.43, "film_atoms": 7, "film_atoms_near_the_least": 7, "near_means_within_angstrom": 0.35}, "Ti–N": {"least_angstrom": 2.23, "mean_angstrom": 2.36, "film_atoms": 7, "film_atoms_near_the_least": 7, "near_means_within_angstrom": 0.35}}, "in_the_top_angstrom_of_a_cell_of_the_bare_face": "1 N and 1 B", "area_angstrom2": 48.7, "film_principal_strains": [-0.0317, -0.0317], "angle_as_laid_between_film_shortest_in_plane_bond_and_face_shortest_repeat_degrees": 19.1, "k_mesh": [4, 4, 1], "electron_barrier_with_HSE06_edges_eV": 2.5, "ceramic_HSE06_gap_on_its_mesh_eV": 5.73, "barrier_range_over_the_middle_atoms_eV": 0.22, "barrier_definition": "The bulk's HSE06 conduction edge, lined up on the electrostatic potential at the slab's middle atoms, less the slab's r²SCAN+rVV10 Fermi level. The range is the span of those atoms' line-ups. That span is between single sites of a thin, relaxed slab, and isn't the mean's error. In 173 test designs the innermost atoms alone moved the mean by at most about 0.25 eV.", "bulk_HSE06_and_r2SCAN_edges_seconds_on_16_CPUs": 17, "structure_relaxed_by_PET_MAD": {"cell_angstrom": [[7.502, 0.0, 0.0], [-3.751, 6.497, 0.0], [0.0, 0.0, 30.996]], "elements": ["B", "B", "B", "B", "B", "B", "B", "B", "B", "N", "N", "N", "N", "N", "N", "N", "N", "N", "B", "B", "B", "B", "B", "B", "B", "B", "B", "N", "N", "N", "N", "N", "N", "N", "N", "N", "B", "B", "B", "B", "B", "B", "B", "B", "B", "N", "N", "N", "N", "N", "N", "N", "N", "N", "B", "B", "B", "B", "B", "B", "B", "B", "B", "N", "N", "N", "N", "N", "N", "N", "N", "N", "Ti", "Ti", "Ti", "Ti", "Ti", "Ti", "Ti", "Ti", "Ti", "Ti", "Ti", "Ti", "Ti", "Ti", "Ti", "Ti", "Ti", "Ti", "Ti", "Ti", "Ti", "Ti", "Ti", "Ti", "Ti", "Ti", "Ti", "Ti"], "positions_angstrom": [[1.26, 0.726, 5.502], [0.01, 2.892, 5.502], [-1.24, 5.057, 5.502], [3.761, 0.726, 5.502], [2.511, 2.892, 5.502], [1.26, 5.057, 5.502], [6.261, 0.726, 5.502], [5.011, 2.892, 5.502], [3.761, 5.057, 5.502], [0.01, 1.448, 5.5], [-1.24, 3.614, 5.5], [-2.49, 5.779, 5.5], [2.511, 1.448, 5.5], [1.26, 3.614, 5.5], [0.01, 5.779, 5.5], [5.011, 1.448, 5.5], [3.761, 3.614, 5.5], [2.511, 5.779, 5.5], [0.0, 1.444, 8.813], [-1.25, 3.609, 8.813], [-2.5, 5.775, 8.813], [2.5, 1.444, 8.813], [1.25, 3.609, 8.813], [-0.0, 5.775, 8.813], [5.001, 1.444, 8.813], [3.751, 3.609, 8.813], [2.5, 5.775, 8.813], [1.25, 0.722, 8.813], [0.0, 2.887, 8.813], [-1.25, 5.053, 8.813], [3.751, 0.722, 8.813], [2.5, 2.887, 8.813], [1.25, 5.053, 8.813], [6.251, 0.722, 8.813], [5.001, 2.887, 8.813], [3.751, 5.053, 8.813], [1.228, 0.8, 12.686], [-0.023, 2.967, 12.664], [-1.274, 5.134, 12.677], [3.727, 0.801, 12.688], [2.479, 2.966, 12.681], [1.227, 5.134, 12.68], [6.226, 0.8, 12.682], [4.976, 2.966, 12.683], [3.727, 5.132, 12.695], [-0.024, 1.524, 12.678], [-1.274, 3.689, 12.669], [-2.524, 5.854, 12.689], [2.477, 1.523, 12.686], [1.227, 3.689, 12.671], [-0.023, 5.854, 12.68], [4.977, 1.524, 12.686], [3.728, 3.689, 12.692], [2.477, 5.854, 12.688], [-0.034, 1.595, 15.878], [-1.261, 3.784, 15.886], [-2.548, 5.969, 16.481], [2.417, 1.58, 16.426], [1.249, 3.749, 15.893], [0.029, 5.887, 16.372], [4.999, 1.654, 16.349], [3.782, 3.773, 16.488], [2.469, 5.886, 16.475], [1.201, 0.894, 16.003], [-0.016, 3.044, 15.702], [-1.252, 5.189, 16.304], [3.741, 0.876, 16.512], [2.46, 3.043, 16.317], [1.238, 5.172, 16.0], [6.242, 0.898, 16.279], [5.014, 3.063, 16.003], [3.736, 5.208, 16.278], [-0.008, 11.713, 18.47], [1.573, 7.041, 18.457], [2.026, 9.912, 18.205], [6.412, 6.17, 18.46], [4.294, 7.865, 18.199], [4.925, 10.853, 18.21], [-0.515, 8.919, 18.479], [0.556, 10.148, 20.785], [-1.664, 11.983, 20.783], [2.662, 8.307, 20.66], [3.194, 11.077, 20.67], [4.792, 6.494, 20.782], [5.321, 9.233, 20.661], [-0.018, 7.372, 20.848], [-0.018, 11.711, 23.183], [1.59, 7.07, 23.183], [2.126, 9.855, 23.183], [6.412, 6.142, 23.183], [4.269, 7.998, 23.183], [4.805, 10.783, 23.183], [-0.553, 8.927, 23.183], [0.518, 10.164, 25.496], [-1.625, 12.02, 25.496], [2.662, 8.308, 25.496], [3.197, 11.092, 25.496], [4.805, 6.452, 25.496], [5.341, 9.236, 25.496], [-0.018, 7.38, 25.496]]}, "structure_relaxed_by_DFT": {"cell_angstrom": [[7.502, 0.0, 0.0], [-3.751, 6.497, 0.0], [0.0, 0.0, 30.996]], "elements": ["B", "B", "B", "B", "B", "B", "B", "B", "B", "N", "N", "N", "N", "N", "N", "N", "N", "N", "B", "B", "B", "B", "B", "B", "B", "B", "B", "N", "N", "N", "N", "N", "N", "N", "N", "N", "B", "B", "B", "B", "B", "B", "B", "B", "B", "N", "N", "N", "N", "N", "N", "N", "N", "N", "B", "B", "B", "B", "B", "B", "B", "B", "B", "N", "N", "N", "N", "N", "N", "N", "N", "N", "Ti", "Ti", "Ti", "Ti", "Ti", "Ti", "Ti", "Ti", "Ti", "Ti", "Ti", "Ti", "Ti", "Ti", "Ti", "Ti", "Ti", "Ti", "Ti", "Ti", "Ti", "Ti", "Ti", "Ti", "Ti", "Ti", "Ti", "Ti"], "positions_angstrom": [[1.26, 0.726, 5.502], [0.01, 2.892, 5.502], [-1.24, 5.057, 5.502], [3.761, 0.726, 5.502], [2.511, 2.892, 5.502], [1.26, 5.057, 5.502], [6.261, 0.726, 5.502], [5.011, 2.892, 5.502], [3.761, 5.057, 5.502], [0.01, 1.448, 5.5], [-1.24, 3.614, 5.5], [-2.49, 5.779, 5.5], [2.511, 1.448, 5.5], [1.26, 3.614, 5.5], [0.01, 5.779, 5.5], [5.011, 1.448, 5.5], [3.761, 3.614, 5.5], [2.511, 5.779, 5.5], [0.0, 1.444, 8.813], [-1.25, 3.609, 8.813], [-2.5, 5.775, 8.813], [2.5, 1.444, 8.813], [1.25, 3.609, 8.813], [0.0, 5.775, 8.813], [5.001, 1.444, 8.813], [3.751, 3.609, 8.813], [2.5, 5.775, 8.813], [1.25, 0.722, 8.813], [0.0, 2.887, 8.813], [-1.25, 5.053, 8.813], [3.751, 0.722, 8.813], [2.5, 2.887, 8.813], [1.25, 5.053, 8.813], [6.251, 0.722, 8.813], [5.001, 2.887, 8.813], [3.751, 5.053, 8.813], [1.201, 0.79, 12.182], [-0.049, 2.955, 12.157], [-1.3, 5.124, 12.167], [3.701, 0.791, 12.178], [2.453, 2.956, 12.172], [1.202, 5.122, 12.174], [6.201, 0.789, 12.172], [4.95, 2.956, 12.166], [3.701, 5.122, 12.18], [-0.05, 1.512, 12.173], [-1.3, 3.678, 12.159], [-2.55, 5.844, 12.181], [2.451, 1.512, 12.185], [1.201, 3.677, 12.168], [-0.049, 5.844, 12.18], [4.951, 1.513, 12.174], [3.701, 3.678, 12.173], [2.451, 5.843, 12.176], [-0.14, 1.552, 15.358], [-1.36, 3.764, 15.196], [-2.615, 5.928, 15.799], [2.352, 1.545, 15.823], [1.164, 3.697, 15.306], [-0.058, 5.861, 15.607], [4.896, 1.586, 15.482], [3.688, 3.745, 15.72], [2.4, 5.859, 15.69], [1.1, 0.877, 15.494], [-0.123, 3.009, 15.282], [-1.342, 5.172, 15.578], [3.663, 0.829, 15.679], [2.397, 3.011, 15.666], [1.163, 5.113, 15.358], [6.109, 0.819, 15.425], [4.916, 3.032, 15.31], [3.67, 5.177, 15.571], [-0.041, 11.732, 17.803], [1.614, 7.063, 17.65], [2.113, 9.845, 17.452], [6.418, 6.026, 17.844], [4.451, 7.799, 17.781], [4.954, 10.895, 17.604], [-0.486, 8.927, 17.85], [0.659, 10.128, 20.07], [-1.613, 11.998, 20.096], [2.663, 8.252, 19.984], [3.262, 10.974, 20.016], [4.873, 6.418, 20.165], [5.437, 9.257, 20.044], [0.026, 7.31, 20.078], [0.042, 11.682, 22.499], [1.65, 7.042, 22.499], [2.185, 9.826, 22.499], [6.472, 6.114, 22.499], [4.329, 7.97, 22.499], [4.864, 10.754, 22.499], [-0.494, 8.898, 22.499], [0.578, 10.135, 24.812], [-1.566, 11.991, 24.812], [2.721, 8.279, 24.812], [3.257, 11.063, 24.812], [4.864, 6.423, 24.812], [5.4, 9.207, 24.812], [0.042, 7.351, 24.812]]}, "notes_on_the_results": {"known_limit": "The work to part is the strained film's, while the metal's surface energy is the unstrained one. The contact angle, the cap on the work of adhesion and any interface energy therefore mix the two, and may be biased where the strain changes the film's area by over 5%, as it does in this cell. The size of that bias wasn't calculated. ", "warnings": ["The ceramic's top, from which the height is taken, is at its highest B, and 0.43 Å above the bare face's. Of the atoms in its outer 1 Å, 5 of 9 B have risen by 0.22 to 0.44 Å, 5 of 9 N have risen by 0.10 to 0.29 Å, 1 of 9 B has sunk by 0.19 Å and 1 of 9 N has sunk by 0.11 Å. The rest have kept their heights within 0.1 Å.", "The ceramic itself would cleave for less than the work of adhesion, at 0.40 J/m².", "By PET-MAD's energies of known phases, these two would react, by 0.80 eV an atom. This is their contact before any new phase has grown."]}, "run_times": ["search of a film's placings with PET-MAD (100 atoms): 58 s on 16 vCPUs (AMD EPYC).", "r²SCAN+rVV10 relaxation of a slab, 5 runs (28 to 100 atoms): 55 to 792 s each on 16 vCPUs (Intel Xeon).", "r²SCAN+rVV10 levels of a slab (100 atoms): 96 s on 16 vCPUs (Intel Xeon)."]}